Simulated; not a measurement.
{"formula": "La4Cu6MnS10", "space_group": "P-1", "property": "relaxed structure and ground state", "method": {"name": "BLYP", "program": "dft", "in_general": "The crystal is relaxed with density functional theory in a plane-wave PAW code, using BLYP, a GGA functional, with spin. DFT starts from a learned potential's guess (PET-MAD or PET-OMat) where that lies near the starting structure, and from the starting structure too where the guess goes far. A few collinear magnetic orders are tried wherever a moment survives, and the relaxation keeps the starting symmetry unless such an order lowers it. All this is at 0 K, for perfectly ordered crystals, without zero-point energy, spin–orbit coupling, a Hubbard U or long-range dispersion forces."}, "values": {"volume_Å3_per_atom": 21.1, "density_g_per_cm3": 4.92, "formation_energy_eV_per_atom": -1.228, "band_gap_eV": 1.22, "least_direct_gap_eV": 1.24, "magnetic_order": "antiferromagnetic", "net_spin_moment_μB_per_formula_unit": 0.0, "largest_atomic_spin_moment_μB": 4.21}, "structure": {"cell": {"a": 6.798, "b": 7.5, "c": 9.06, "alpha": 83.9, "beta": 74.71, "gamma": 89.14}, "sites": [["La", "2i", 0.219, 0.4269, 0.6663], ["La", "2i", 0.4404, 0.0892, 0.2546], ["Cu", "2i", 0.0654, 0.8388, 0.5395], ["Cu", "2i", 0.1814, 0.4197, 0.0745], ["Cu", "2i", 0.2904, 0.7362, 0.1259], ["Mn", "1a", 0, 0, 0], ["S", "2i", 0.0369, 0.9091, 0.2762], ["S", "2i", 0.1679, 0.3912, 0.3368], ["S", "2i", 0.1852, 0.6907, 0.9093], ["S", "2i", 0.3621, 0.2044, 0.9252], ["S", "2i", 0.4156, 0.7692, 0.4995]], "relaxed_in": "BLYP", "starting_structure": "a measured one from the Crystallography Open Database", "before_relaxation": {"space_group": "P-1", "cell": {"a": 6.608, "b": 7.325, "c": 8.784, "alpha": 83.46, "beta": 74.4, "gamma": 90}, "sites": [["La", "2i", 0.2226, 0.4264, 0.6741], ["La", "2i", 0.4391, 0.0902, 0.2543], ["Cu", "2i", 0.0617, 0.8378, 0.5549], ["Cu", "2i", 0.1653, 0.4006, 0.0739], ["Cu", "2i", 0.2822, 0.6996, 0.1607], ["Mn", "1a", 0, 0, 0], ["S", "2i", 0.028, 0.9134, 0.2838], ["S", "2i", 0.182, 0.4085, 0.3344], ["S", "2i", 0.1878, 0.6903, 0.9166], ["S", "2i", 0.3669, 0.199, 0.9267], ["S", "2i", 0.4161, 0.7692, 0.4976]]}}, "measured": ["Measured at an unlisted temperature: a = 6.608 Å, b = 7.325 Å, c = 8.784 Å, α = 83.46°, β = 74.40° and γ = 90.00° (Ijjaali et al., Journal of Solid State Chemistry 172, 127, 2003; COD 1531571). The relaxed volume is 8.9% larger. In the measured cell, the relaxed fractional coordinates put the farthest atom 0.38 Å from its measured place."], "notes_on_the_results": {"notes": ["Relaxed La₄Cu₆MnS₁₀: space group P-1, 21 atoms in the primitive cell, 21.10 Å³ per atom, 4.92 g/cm³", "Neighbours: La1 has 7 S at 2.95 to 3.13 Å and 2 Cu at 3.37 and 3.43 Å. La2 has 7 S at 2.94 to 3.20 Å and 1 Cu at 3.28 Å. Cu1 has 4 S at 2.34 to 2.62 Å, 1 Cu at 2.66 Å and 3 La (1 at 3.43, 1 at 3.51 and 1 at 3.52 Å) [CuS₄ tetrahedron, uneven bonds, angles 102 to 117°]. Cu2 has 4 S (2 at 2.34, 1 at 2.39 and 1 at 2.60 Å), 1 Cu at 2.62 Å and 1 La at 3.37 Å [CuS₄, with angles of 98 to 127°; 1 more Cu at 3.27 Å]. Cu3 has 4 S (2 at 2.32, 1 at 2.36 and 1 at 3.04 Å), 1 Cu at 2.62 Å, 1 Mn at 3.12 Å and 1 La at 3.28 Å [CuS₄, with angles of 94 to 123°]. Mn has 6 S (2 at 2.60, 2 at 2.72 and 2 at 2.81 Å) [MnS₆ octahedron, angles 85 to 95°]. S1 has 3 Cu (1 at 2.36, 1 at 2.45 and 1 at 2.62 Å), 1 Mn at 2.60 Å and 2 La at 3.00 and 3.03 Å. S2 has 3 Cu (2 at 2.34 and 1 at 3.04 Å, the nearest two 108° apart) and 3 La (1 at 2.94, 1 at 2.95 and 1 at 3.13 Å). S3 has 3 Cu (1 at 2.32, 1 at 2.39 and 1 at 2.60 Å), 1 Mn at 2.72 Å and 2 La at 3.00 and 3.08 Å. S4 has 2 Cu at 2.32 and 2.34 Å (109° apart), 1 Mn at 2.81 Å and 3 La (1 at 2.97, 1 at 3.09 and 1 at 3.20 Å). S5 has 1 Cu at 2.37 Å and 4 La at 2.96 to 3.07 Å. The shortest La–Mn distance is 3.98 Å.", "Formation energy: −1.228 eV per atom, from double hcp La (space group P6_3/mmc), fcc Cu (space group Fm-3m), α-Mn (space group I-43m, taken as ferrimagnetic, unlike the real metal) and orthorhombic S₈ (space group Fddd).", "Magnetism: antiferromagnetic, with no net moment. Spins are opposed in all of the Mn–Mn pairs at 6.80 Å and in none at 7.50 Å. The spins form alternating (101) layers, 6.1 Å apart. The moments within atomic spheres, whose radii are about 0.4 of each atom's shortest bond and so grow with it, are Mn ±4.21 μB. With these spins parallel, the net moment is 5.00 μB per formula unit, which counts the spin outside the spheres too.", "This is the lowest state found from eight collinear starts. On the structure relaxed from parallel spins, rougher runs with fewer k-points give the states these energies in meV per Mn, by the share of Mn–Mn pairs that are opposed: this order (all at 6.80 Å, none at 7.50 Å and all at 9.06 Å), −7.0; all at 6.80 Å, all at 7.50 Å and all at 9.06 Å, −6.7; none at 6.80 Å, all at 7.50 Å and all at 9.06 Å, −5.9; all at 6.80 Å, all at 7.50 Å and none at 9.06 Å, −5.5; parallel, 0. With the full k-points, and relaxed only where that promised a gain, this state lies 5.9 meV per Mn below parallel spins. Relaxing this order promised next to no gain, so its structure is the one to which the parallel start relaxed. The list leaves out further states, from −5.0 up.", "Band gap (BLYP): 1.22 eV, indirect. The least direct gap is 1.24 eV. That is in the zone of the magnetic cell, which is twice as large as the crystal's primitive cell and folds its bands."]}, "run_times": {"this_calculation": ["The learned potential PET-OMat, first guess at the structure, which DFT may not use (21 atoms): 13 s on 4 vCPUs (AMD EPYC).", "BLYP single point, 7 runs (21 atoms, spin-polarised): from 14 s (18 k-points, light settings) to 29 s (30 k-points) on 4 vCPUs, summing to 2.7 min.", "BLYP single point, 10 runs (spin-polarised): from 6 s (42 atoms, 9 k-points, light settings) to 48 s (21 atoms, 96 k-points) on 16 vCPUs, summing to 3.8 min.", "BLYP relaxation (21 atoms, 48 k-points, spin-polarised, 8 steps): 2.4 min on 16 vCPUs (AMD EPYC).", "BLYP single point (42 atoms, 60 k-points, spin-polarised): 7.4 min on 32 vCPUs (AMD EPYC).", "BLYP single point with band energies, 3 runs (42 atoms, 48 k-points, spin-polarised): from 51 s (bands at 15 k-points) to 2.8 min (bands at 83 k-points) on 16 vCPUs, summing to 4.7 min.", "Together these used 7.1 vCPU-hours."]}}